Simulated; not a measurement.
{"formula": "Cs3Ac2NpTe6", "space_group": "C2/m", "property": "relaxed structure and formation energy", "method": {"name": "r²SCAN+rVV10", "program": "dft", "known_error": "On compounds of Pa to Cm in our tests, with or without rVV10, it missed over 50 measured formation enthalpies by 0.07 to 0.08 eV per atom and 147 volumes by 2.2% on average."}, "notes": ["A learned potential took the relaxation's first steps, and DFT finished it. No distortion of lower symmetry was looked for, except any that an order of spins or orbitals brings, so the crystal may be unstable against one.", "The values with spin–orbit coupling rest on a further run, with no atom moved and the spins started along c. All the others leave it out. With Pa to Cm we haven't tested the coupling's effect on the formation energy against measurement, and it can differ much between functionals and between programs.", "The hull is built from a list of measured and predicted phases of these elements, in the same method. Most of those were relaxed by a learned potential and then loosely by DFT, which in a few left the potential's cell as it was.", "In our tests the cohesive energies of Th to Cm missed by up to 1 eV per atom.", "A label such as Cs1 counts that element's sites, in the structure's order.", "The formation energy is relative to bcc Cs, fcc Ac, α-Np and trigonal Te.", "Our list of phases has no other structure of this formula, so none was compared.", "A partly filled 5f shell has several states in r²SCAN, and a calculation can end in one that is up to 0.1 eV per atom above the lowest, with another gap and another ranking of the magnetic orders.", "The moments on neptunium are the spins alone, without the orbital moment, which opposes the spin and is usually as large or larger. The real moments on neptunium, and their order, may be quite different, or they may vanish.", "Actinium and neptunium have no stable isotopes, so this crystal is radioactive.", "With moments on an open 5f shell, the gap in r²SCAN+rVV10 was typically one to two thirds of HSE06's in our tests, both without spin–orbit coupling, which may narrow them.", "With spin–orbit coupling a gap in r²SCAN+rVV10 is usually too narrow, so it needn't be nearer the real one than the gap without.", "r²SCAN+rVV10 can choose the wrong magnetic order, or give one to a crystal that really has none."], "caution": "Some of these results are doubtful; see the notes after them.", "structure": {"cell": {"a": 8.305, "b": 14.356, "c": 9.294, "beta": 107.25}, "sites": [["Cs", "2a", 0, 0, 0], ["Cs", "4g", 0, 0.3298, 0], ["Ac", "4h", 0, 0.1661, 0.5], ["Np", "2d", 0, 0.5, 0.5], ["Te", "4i", 0.2462, 0, 0.7026], ["Te", "8j", 0.228, 0.3395, 0.7011]], "relaxed_in": "r²SCAN+rVV10", "before_relaxation": {"source": "a calculated one from the Alexandria database", "space_group": "C2/m", "cell": {"a": 8.368, "b": 14.5, "c": 9.379, "beta": 107.4}, "sites": [["Cs", "2a", 0, 0, 0], ["Cs", "4g", 0, 0.3303, 0], ["Ac", "4h", 0, 0.1666, 0.5], ["Np", "2d", 0, 0.5, 0.5], ["Te", "4i", 0.2468, 0, 0.6985], ["Te", "8j", 0.2257, 0.3396, 0.6977]]}}, "values": {"formation_energy_eV_per_atom": -1.663, "energy_above_hull_meV_per_atom": null, "cohesive_energy_eV_per_atom": 4.16, "band_gap_eV": 1.33, "gap_is_direct": false, "least_direct_gap_eV": 1.5, "density_g_per_cm3": 5.82, "volume_Å3_per_atom": 44.1, "magnetic_order": "ferromagnetic", "kind_of_order_is_decided_in_this_method": false, "net_moment_μB_per_formula_unit": 4.0, "formation_energy_with_spin_orbit_eV_per_atom": -1.639, "band_gap_with_spin_orbit_eV": 1.04, "dimensions_of_bonding": 3, "is_polar": false, "nearest_neighbours_Å": {"Np–Te": 3.21, "Ac–Te": 3.33, "Cs–Te": 3.8}, "neighbours": {"Cs1": "6 Te (4 at 3.80 and 2 at 3.90 Å) [CsTe₆ octahedron, angles 75 to 105°]", "Cs2": "6 Te (2 at 3.80, 2 at 3.82 and 2 at 3.87 Å) [CsTe₆ octahedron, angles 75 to 104°]", "Ac": "6 Te (2 at 3.33 and 4 at 3.34 Å) [AcTe₆ octahedron, angles 84 to 94°]", "Np": "6 Te (4 at 3.21 and 2 at 3.22 Å) [NpTe₆ octahedron]", "Te1": "1 Np at 3.22 Å, 2 Ac at 3.34 Å and 3 Cs (2 at 3.82 and 1 at 3.90 Å)", "Te2": "1 Np at 3.21 Å, 2 Ac at 3.33 and 3.34 Å and 3 Cs (2 at 3.80 and 1 at 3.87 Å)"}, "lowest_mixture_of_other_formulas": null, "energy_above_that_mixture_meV_per_atom": null}, "notes_on_the_results": {"notes": ["Through its 6 Te, Ac shares edges with 3 Ac and 3 Np. Through its 6 Te, Np shares edges with 6 Ac. That count leaves out Cs.", "The magnetic order is undecided, since the lowest states are too close to rank with confidence. The spins lie 8.3 Å or more apart and hardly couple, so they would be paramagnetic at all but the lowest temperatures.", "The gap depends on the order: in r²SCAN+rVV10 and on the same k-points, another state, with opposed spins and no net moment, has a gap that is 0.12 eV wider.", "The band gap is indirect, from Γ to the zone-boundary point k = (0, 1, 0). Both edges of the gap belong to the majority spin. The least direct gap within one spin lies at the zone-boundary point k = (0.5, 0.5, −0.5). Here k is in the reciprocal axes of the conventional cell.", "A run with spin–orbit coupling can settle in several states, so it was started both afresh and from the saved density of a run without the coupling. The start from the density gives the values with the coupling, since it ended 189 meV per Np atom below the fresh start, which had a gap of 0.80 eV. These starts can't rule out a still lower state. Each run that read the density was on the DFT code, and its time includes a repeat of the run that saved it."]}, "run_times": {"relaxation_and_ground_state": ["The learned potential PET-OMat, first guess at the structure, which DFT may not use (12 atoms): 11 s on 4 vCPUs (AMD EPYC).", "r²SCAN+rVV10 single point, 6 runs (spin-polarised): from 32 s (24 atoms, 12 k-points, light settings) to 2.5 min (12 atoms, 3×3×3 k-mesh) on 16 vCPUs, summing to 6.7 min.", "r²SCAN+rVV10 single point, 5 runs (12 atoms, spin-polarised, light settings): from 74 s (18 k-points) to 1.8 min (16 k-points) on 4 vCPUs (Intel Xeon), summing to 7.9 min.", "r²SCAN+rVV10 relaxation, 5 runs (spin-polarised): from 3.9 min (12 atoms, 96 k-points, 2 steps) to 14 min (24 atoms, 48 k-points, 2 steps) on 16 vCPUs (Intel Xeon), summing to 44 min.", "r²SCAN+rVV10 single point with band energies, 4 runs (12 atoms, spin-polarised): from 2.4 min (96 k-points, bands at 58 k-points) to 3.6 min (96 k-points, bands at 46 k-points) on 16 vCPUs (Intel Xeon), summing to 12 min.", "r²SCAN+rVV10+SOC single point with band energies, 4 runs (12 atoms, 16 k-points): from 6.2 min (bands at 12 k-points) to 28 min (with a search for the band edges over many further k-points) on 16 vCPUs (Intel Xeon), summing to 65 min.", "Together these used 35 vCPU-hours."]}}